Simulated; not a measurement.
{"title": "HF breaking the last Si–O back bond of (*O)SiF₃, with H₂O as the proton's relay, on α-quartz SiO₂(0001) with 9.7 F per nm² (after 1 HF)", "sort": "cleavage of the last back bond", "process": "chemical etching, by neutral molecules or atoms in a vacuum, with no ions, light or solvent", "equation": "(*O)SiF₃ + HF(g) + H₂O(g) → *OH + H₂O(g) + SiF₄(g)", "notation": "A star marks an atom that is bound to the rest of the solid, a dot a dangling bond, and (g) one molecule or atom in the gas.", "surface": "α-quartz SiO₂(0001) with 9.7 F per nm². The surface had already been through (*O)₂SiF₂ + HF(g) → (*O)SiF₃ + *OH. Each earlier step gave the lowest such product that a search found, whatever its barrier.", "molecules": ["HF, hydrogen fluoride", "H₂O, water"], "series": [{"series": "A molecule breaks one of a surface atom's bonds (the etchant: HF; the surface: α-quartz SiO₂(0001) with 9.7 F per nm²; the site: 1; the bond: to *O (a back bond); the atom's end groups: F₃; the atom's bonds to the solid: 1; the earlier steps: 1 × HF)", "what_changes": "the proton's relay", "here": "H₂O"}, {"series": "A molecule breaks one of a surface atom's bonds (the etchant: HF; the proton's relay: H₂O; the atom's end groups: F₃; the atom's bonds to the solid: 1; the earlier steps: 1 × HF; the kind of bond: one to the solid)", "what_changes": "the surface and its site", "here": "α-quartz SiO₂(0001) with 9.7 F per nm²; site 1; (*O)SiF₃; bond to *O (a back bond)"}, {"series": "A molecule breaks one of a surface atom's bonds (the etchant: HF; the proton's relay: H₂O; the surface: α-quartz SiO₂(0001) with 9.7 F per nm²; the site: 1; the atom's end groups at first: F₂; the kind of bond: one to the solid; the earlier steps' gas: HF)", "what_changes": "the number of earlier steps on that atom", "here": "1, (*O)SiF₃, bond to *O (a back bond)"}], "method": {"slab": "The slab was cut from the bulk crystal, with five planes of Si. Its lowest layers are held at the bulk's places, and their cut bonds are capped with OH. Its top was annealed with the learned potential PET-MAD-S 1.6, and r²SCAN+rVV10 then chose among several forms. For this record DFT relaxed all but the 56 held atoms of the slab's 135 (Si₃₅H₁₅O₇₀F₁₅), in a periodic cell of 12.88 by 12.88 Å at 120° (1.44 nm²) that is 27.5 Å high. The cell's sides and the held atoms' places were set beforehand, with our DFT code, another plane-wave PAW code.", "dft": "Plane-wave PAW DFT in VASP 6.6.1, with a cutoff of 500 eV, the Γ point alone, Gaussian smearing of 0.01 eV and a dipole correction. Each gas is one molecule in a box, at the same cutoff. The PAW datasets are VASP's F_GW_new, H_GW, O_GW_new and Si, whose projectors are applied in real space on slabs. Structures were converged on r²SCAN+rVV10's own forces, to 0.03 eV/Å unless a doubt says otherwise, by our optimiser, in which a learned potential only chooses the next point. Each energy is then a single point from a fresh start, with its total moment held at a whole number. Where a closed shell on a slab had orbitals that polarise easily, or a narrow gap, a start with opposed moments was tried too, and a triplet if that won, if the gap was narrow or, in r²SCAN+rVV10, if one atom had filled and empty levels close together. A molecule with a small gap was tried at other total moments. Other methods began from r²SCAN+rVV10's moments, and on a slab kept an open shell's total. The lowest state is given, and that search can miss a lower one. The values in HSE06-D3(BJ), rev-vdW-DF2 and RPBE are such single points on r²SCAN+rVV10's structures, and not those methods' own minima or saddles. RPBE has no dispersion term, so can put a state that dispersion binds, as it does a large adsorbed molecule, far too high. Short launches in RPBE start each run, seed its spins, and print the charges of r²SCAN+rVV10's orbitals, which they then hold still. Their energies and forces, of which VASP can warn, aren't used. HSE06's exact exchange is on VASP's coarser grid (PRECFOCK = Fast), which by an estimate puts about 1% of such cases off by 0.02 to 0.05 eV, or over 10% of a small value.", "search": "Paths were searched with the potential PET-MAD (PET-MAD-S 1.6, learned from r²SCAN without spin), with D3(BJ) added. From 1 choice of reacting atoms it relaxed 179 poses with the bonds half made, tried to climb from 26 of them to saddles, and drove the bonds from 16 other starts, and found 30 paths, repeats included. 7 of the lowest paths were then tried in DFT. The record gives one that runs downhill from the gas if there is one, and otherwise the lowest, preferring those without side reactions. Each saddle has a negative curvature in DFT, and was followed down on both sides. A lower path, or another reaction altogether, may exist. Any barrier between the gas and the path's start wasn't searched for in DFT. Beside those counts, a second search from 38 new starts, with another learned potential, offered DFT two further paths. The path that is given came from it. The lowest product was also sought by a second search, from new starts. Adsorbed forms were then sought again, by 234 relaxations on PET-MAD, this time also keeping those in which a proton passes to a base. DFT relaxed none of the new forms.", "clusters": "A value “on a cluster” is the slab's in HSE06-D3(BJ), plus the named method's less HSE06-D3(BJ)'s on H10F4O3Si3, which is cut from each structure around the reacting atoms, with H on its 6 cut bonds. A gas is its own cluster. Those runs are PySCF's, all-electron and scalar-relativistic (X2C), with density fitting and no counterpoise correction. The functionals are in x2c-TZVPPall with added diffuse functions, and the VV10 and rVV10 terms are evaluated on densities that were converged without them. CCSD(T) is on restricted Hartree–Fock orbitals in x2c-TZVPPall, with a frozen core, and without the empty natural orbitals that MP2 and HSE06 hardly fill. MP2 adds those orbitals and the step to x2c-QZVPPall with diffuse functions, without extrapolating. Whatever the cluster leaves out, such as most of a molecule's binding by dispersion, stays the hybrid's. In six steps of deposition, ωB97M-V's values on a cluster lay a mean 0.07 eV (6%) from its values on the whole slab in our DFT code, mostly binding more, and 0.19 eV (25%) for one adsorption.", "zero_point_terms": "They are harmonic, from the vibrations of 11 atoms at and around the reacting bonds, with all the others held. DFT's are from central differences of 0.03 Å, which soften the turning of an X–H, so that a free H₂'s or HF's reads up to about 200i cm⁻¹. "}, "known_errors": ["Where 17 saddles from the same search were set against experiments, mostly for small molecules on silicon and metals, r²SCAN+rVV10's energy from the gas was off by 0.38 eV on average (70% of their mean size), and too low in 16. Against seven measured activation energies of eliminations from silanes, halodisilanes and germanes in the gas, r²SCAN+rVV10 with zero-point terms was off by 0.18 eV on average (8%), and missed our mark on the changes between like reactions (0.28 eV off, or about 100% of their mean size). On those molecules ωB97M-V (7%) and CCSD(T) (5%) met our marks. The highest step of one atom's removal didn't predict the measured activation energies of eight whole etches of Si and SiO₂, and missed our mark. Three of those, all by halogens or their atoms, had a stage for which no path to a stable product was found, and the other five were off by 0.8 eV on average (about 80%). These checks, and any counts of repeated searches, are from calculations in our DFT code, another code. The quickest 26 of 28 steps that were searched afresh in both codes had the same sort of outcome, though in one a search found only a part of the path. Their r²SCAN+rVV10 barriers and other energies differed by a mean 0.018 eV (under 2%), and by at most 0.05 eV but for two reaction energies (0.13 and 0.28 eV), whose searches probably found different products. The other 2 weren't compared.", "In a random 44 steps with a whole barrier, a harder search from another seed moved that by a mean 0.04 eV (3%), and lowered no highest saddle by over 0.05 eV, but in two it found only a barrier 0.3 or 0.5 eV (5 or 48%) higher. Of eight with a partial or stray path, it lowered one by 1.05 eV (75% of those barriers' mean). Of 11 with no barrier, it gave a saddle in one. ", "Energies are electronic ones, extrapolated to no smearing, with no zero-point, thermal or entropy terms and no spin–orbit coupling. They hold for this slab and coverage, and the slab's size wasn't varied for this case.", "A lower adsorbed form may still lie nearby. ", "A surface that earlier steps prepared may not be in its lowest form. "], "doubts": ["Some of these results are doubtful; see the notes after them."], "reacting_bonds": {"mechanism_searched": "The reacting Si atom gains F, and the O atom from which it parts gains H. The proton goes by way of H₂O, which takes it and gives up one of its own.", "site_and_mechanism": "by a relay", "bonds_to_form": ["Si85–F136", "O138–H137", "O78–H139"], "bonds_to_break": ["F136–H137", "O138–H139", "Si85–O78"]}, "outcome": "One saddle was found on the path. The step's largest rise is from the path's end to the products apart.", "values": [{"quantity": "barrier, for a later part of the step", "definition": "The energy of the saddle less that of the adsorbed complex. The path itself starts 0.45 eV above the latter, and no barrier between those two was calculated.", "eV": {"r²SCAN+rVV10": 0.88, "CCSD(T) on a cluster": 1.15, "HSE06-D3(BJ)": 1.09, "rev-vdW-DF2": 0.99, "RPBE": 1.69, "ωB97M-V on a cluster": 0.97}, "agreement": "The slab's 3 methods with dispersion span 0.21 eV, or 24% of r²SCAN+rVV10's value.", "zero_point_term_to_add_eV": {"r²SCAN+rVV10": 0.05}}, {"quantity": "saddle's energy from the gas, for a later part of the step", "definition": "The energy of the saddle less that of the reactants apart. It's negative where the saddle lies below the gas's level.", "eV": {"r²SCAN+rVV10": 0.03, "CCSD(T) on a cluster": 0.51, "HSE06-D3(BJ)": 0.37, "rev-vdW-DF2": 0.27, "RPBE": 1.42, "ωB97M-V on a cluster": 0.3}, "agreement": "The slab's 3 methods with dispersion agree on the sign, and span 0.34 eV.", "zero_point_term_to_add_eV": {"r²SCAN+rVV10": 0.21}}, {"quantity": "reverse barrier, for a part of the step", "definition": "The energy of the saddle less that of the path's end.", "eV": {"r²SCAN+rVV10": 1.33, "CCSD(T) on a cluster": 1.56, "HSE06-D3(BJ)": 1.48, "rev-vdW-DF2": 1.45, "RPBE": 2.19, "ωB97M-V on a cluster": 1.39}, "agreement": "The slab's 3 methods with dispersion span 0.15 eV, or 11% of r²SCAN+rVV10's value.", "zero_point_term_to_add_eV": {"r²SCAN+rVV10": 0.02}}, {"quantity": "largest rise", "definition": "Each method's own largest rise from one state to a later one, between the reactants and the products, among the states that it calculated. In r²SCAN+rVV10 it's from the path's end to the products apart.", "eV": {"r²SCAN+rVV10": 1.2, "CCSD(T) on a cluster": 1.15, "HSE06-D3(BJ)": 1.09, "rev-vdW-DF2": 0.99, "RPBE": 1.69, "ωB97M-V on a cluster": 1.02}, "agreement": "The slab's 3 methods with dispersion span 0.21 eV, or 17% of r²SCAN+rVV10's value.", "zero_point_term_to_add_eV": {"r²SCAN+rVV10": -0.12}}, {"quantity": "adsorption energy", "definition": "The energy of the adsorbed complex less that of the reactants apart. It's negative where the gas binds, before it reacts. Only places near the reacting sites were searched.", "eV": {"r²SCAN+rVV10": -0.85, "CCSD(T) on a cluster": -0.64, "HSE06-D3(BJ)": -0.72, "rev-vdW-DF2": -0.72, "RPBE": -0.27, "ωB97M-V on a cluster": -0.67}, "agreement": "The slab's 3 methods with dispersion agree on the sign, and span 0.13 eV, or 15% of r²SCAN+rVV10's value. RPBE, without dispersion, has the same sign as r²SCAN+rVV10.", "zero_point_term_to_add_eV": {"r²SCAN+rVV10": 0.16}}, {"quantity": "reaction energy", "definition": "The energy of the products apart less that of the reactants apart. It's negative where the step releases energy. The surface after was relaxed from this path's end, and may not be in its lowest form.", "eV": {"r²SCAN+rVV10": -0.09, "CCSD(T) on a cluster": -0.08, "HSE06-D3(BJ)": -0.08, "rev-vdW-DF2": -0.19, "RPBE": -0.72, "ωB97M-V on a cluster": -0.07}, "agreement": "The slab's 3 methods with dispersion agree on the sign, and span 0.11 eV. RPBE, without dispersion, has the same sign as r²SCAN+rVV10.", "zero_point_term_to_add_eV": {"r²SCAN+rVV10": 0.07}}, {"quantity": "reaction energy before anything leaves", "definition": "The energy of the path's end less that of the reactants apart.", "eV": {"r²SCAN+rVV10": -1.3, "CCSD(T) on a cluster": -1.05, "HSE06-D3(BJ)": -1.11, "rev-vdW-DF2": -1.18, "RPBE": -0.77, "ωB97M-V on a cluster": -1.09}, "agreement": "The slab's 3 methods with dispersion agree on the sign, and span 0.19 eV, or 15% of r²SCAN+rVV10's value. RPBE, without dispersion, has the same sign as r²SCAN+rVV10.", "zero_point_term_to_add_eV": {"r²SCAN+rVV10": 0.19}}, {"quantity": "desorption energy of what leaves", "definition": "The energy of the products apart less that of the path's end. It includes the surface's relaxation afterwards, and no barrier to it was searched for.", "eV": {"r²SCAN+rVV10": 1.2, "CCSD(T) on a cluster": 0.97, "HSE06-D3(BJ)": 1.03, "rev-vdW-DF2": 0.99, "RPBE": 0.05, "ωB97M-V on a cluster": 1.02}, "agreement": "The slab's 3 methods with dispersion agree on the sign, and span 0.21 eV, or 17% of r²SCAN+rVV10's value. RPBE, without dispersion, has the same sign as r²SCAN+rVV10.", "zero_point_term_to_add_eV": {"r²SCAN+rVV10": -0.12}}], "notes": ["A separate search over sites and conformers found no product of this equation alone that lies more than 0.05 eV below this path's.", "No rate is given, since the barrier or the vibrations that were calculated don't support one."], "states": {"about": "All of these are r²SCAN+rVV10's, unless a key names another method. An atom's number is its place in the cell, and a bonded neighbour is any atom within about 1.3 times the sum of the covalent radii, which at a saddle can be a mere contact. Energies count from the surface before the step, with any arriving gas far away. An imaginary wavenumber is from DFT's curvature along a direction that the optimiser's model gave, so its size is roughly a lower limit. Stiff vibrations are the harmonic ones above 1300 cm⁻¹, of the atoms around the reacting bonds alone. A slab's gap and edges are those of the whole thin slab at its k-points, surface states and underside included, so they aren't the material's own. Where a molecule has no bound empty level, its LUMO is a state of its box. The dipole is the whole cell's, and is positive where its positive end is on top. Bader's charges are from VASP's smooth valence density, in basins that critic2 found, and in tests lay up to 0.23 e from those of our DFT code (about 6% of Si's, and 10% of H's). ", "in_order": [{"state": "the surface before the step", "is": "a minimum", "lengths_Å": {"Si85–O78": 1.59}, "bonded_neighbours_Å": {"O78": "Si85 1.59, Si66 1.61", "Si85": "F133 1.56, F134 1.57, F120 1.58, O78 1.59"}, "bader_charges_e": {"O78": -1.62, "Si85": 3.29}, "gap_eV": {"r²SCAN+rVV10": 6.56, "HSE06-D3(BJ)": 7.73}, "band_edges_from_the_vacuum_eV": {"r²SCAN+rVV10": {"highest_filled": -9.24, "lowest_empty": -2.68}, "HSE06-D3(BJ)": {"highest_filled": -10.2, "lowest_empty": -2.46}}, "dipole_e_Å": -0.73, "angles_deg": {"Si85–O78–Si66": 168}}, {"state": "the first arriving gas", "is": "a molecule of HF", "lengths_Å": {"F136–H137": 0.92}, "stiff_vibrations_per_cm": [4055], "bonded_neighbours_Å": {"F136": "H137 0.92", "H137": "F136 0.92"}, "bader_charges_e": {"F136": -0.77, "H137": 0.77}, "homo_lumo_gap_eV": {"r²SCAN+rVV10": 9.72, "HSE06-D3(BJ)": 10.73}}, {"state": "the second arriving gas", "is": "a molecule of H₂O", "lengths_Å": {"O138–H139": 0.96}, "stiff_vibrations_per_cm": [1629, 3778, 3882], "bonded_neighbours_Å": {"O138": "H139 0.96, H140 0.96", "H139": "O138 0.96"}, "bader_charges_e": {"O138": -1.25, "H139": 0.62}, "homo_lumo_gap_eV": {"r²SCAN+rVV10": 7.19, "HSE06-D3(BJ)": 7.95}}, {"state": "the adsorbed complex", "is": "a minimum off the path, the lowest that was found with the gas whole, which may lie at another site", "energy_eV": -0.85, "lengths_Å": {"O138–H137": 1.56, "F136–H137": 0.96, "O138–H139": 0.96, "F136–Si86": 2.69, "H140–F133": 2.0}, "stiff_vibrations_per_cm": [1643, 3164, 3728, 3833], "bonded_neighbours_Å": {"Si86": "F121 1.56, F127 1.58, O79 1.60, O71 1.63", "F133": "Si85 1.58", "F136": "H137 0.96", "H137": "F136 0.96", "O138": "H139 0.96, H140 0.97", "H139": "O138 0.96", "H140": "O138 0.97"}, "bader_charges_e": {"Si86": 3.28, "F133": -0.83, "F136": -0.83, "H137": 0.79, "O138": -1.27, "H139": 0.63, "H140": 0.69, "sum over the atoms from the gas": 0.01}, "gap_eV": {"r²SCAN+rVV10": 6.55, "HSE06-D3(BJ)": 7.73}, "dipole_e_Å": -0.37}, {"state": "the path's start", "is": "a minimum", "energy_eV": -0.4, "lengths_Å": {"Si85–F136": 1.63, "O138–H137": 1.06, "O78–H139": 3.65, "F136–H137": 3.2, "O138–H139": 0.98, "Si85–O78": 1.72}, "other_bonds_since_the_reactants": "O77–Si85 formed"}, {"state": "the saddle", "is": "a saddle", "energy_eV": 0.03, "lengths_Å": {"Si85–F136": 1.63, "O138–H137": 1.06, "O78–H139": 1.84, "F136–H137": 3.39, "O138–H139": 1.0, "Si85–O78": 1.8}, "angles_deg": {"H137–F136–Si85": 43, "O78–Si85–F136": 175, "F136–H137–O138": 131, "H139–O138–H137": 96, "O138–H139–O78": 143, "Si85–O78–H139": 95}, "stiff_vibrations_per_cm": [1414, 1627, 1689, 2337, 3214, 3670], "bonded_neighbours_Å": {"O78": "Si66 1.60, Si85 1.80", "Si85": "F136 1.63, F134 1.63, F120 1.67, F133 1.70, O78 1.80, O77 2.05", "F136": "Si85 1.63", "H137": "O138 1.06", "O138": "H140 0.97, H139 1.00, H137 1.06", "H139": "O138 1.00"}, "bader_charges_e": {"O78": -1.59, "Si85": 3.31, "F136": -0.84, "H137": 0.72, "O138": -1.3, "H139": 0.71}, "gap_eV": {"r²SCAN+rVV10": 5.99, "HSE06-D3(BJ)": 7.26}, "dipole_e_Å": -0.53, "other_bonds_since_the_reactants": "O77–Si85 formed"}, {"state": "the path's end", "is": "a minimum", "energy_eV": -1.3, "lengths_Å": {"Si85–F136": 1.56, "O138–H137": 0.97, "O78–H139": 0.99, "F136–H137": 5.19, "O138–H139": 1.62, "Si85–O78": 3.85}, "stiff_vibrations_per_cm": [1615, 3164, 3724, 3828], "bonded_neighbours_Å": {"O78": "H139 0.99, Si66 1.61", "Si85": "F133 1.56, F120 1.56, F136 1.56, F134 1.57", "F136": "Si85 1.56", "H137": "O138 0.97", "O138": "H140 0.96, H137 0.97", "H139": "O78 0.99"}, "bader_charges_e": {"O78": -1.52, "Si85": 3.29, "F136": -0.82, "H137": 0.68, "O138": -1.29, "H139": 0.72}, "gap_eV": {"r²SCAN+rVV10": 6.37, "HSE06-D3(BJ)": 7.54}, "dipole_e_Å": -0.32}, {"state": "the surface after the step", "is": "a minimum", "lengths_Å": {"O78–H139": 0.97}, "stiff_vibrations_per_cm": [3782], "bonded_neighbours_Å": {"O78": "H139 0.97, Si66 1.64", "H139": "O78 0.97"}, "bader_charges_e": {"O78": -1.46, "H139": 0.69}, "gap_eV": {"r²SCAN+rVV10": 6.48, "HSE06-D3(BJ)": 7.66}, "band_edges_from_the_vacuum_eV": {"r²SCAN+rVV10": {"highest_filled": -9.0, "lowest_empty": -2.51}, "HSE06-D3(BJ)": {"highest_filled": -9.96, "lowest_empty": -2.3}}, "dipole_e_Å": -0.59}, {"state": "the first leaving gas", "is": "a molecule of H₂O", "lengths_Å": {"O138–H137": 0.96}, "stiff_vibrations_per_cm": [1628, 3779, 3882], "bonded_neighbours_Å": {"H137": "O138 0.96", "O138": "H137 0.96, H140 0.96"}, "bader_charges_e": {"H137": 0.62, "O138": -1.23}, "homo_lumo_gap_eV": {"r²SCAN+rVV10": 7.2, "HSE06-D3(BJ)": 7.96}}, {"state": "the second leaving gas", "is": "a molecule of SiF₄", "lengths_Å": {"Si85–F136": 1.56}, "bonded_neighbours_Å": {"Si85": "F134 1.56, F133 1.56, F120 1.56, F136 1.56", "F136": "Si85 1.56"}, "bader_charges_e": {"Si85": 3.3, "F136": -0.82}, "homo_lumo_gap_eV": {"r²SCAN+rVV10": 10.5, "HSE06-D3(BJ)": 11.51}}]}, "structures": {"about": "Positions in Å of the reacting groups and the atoms that hold them, with the vacuum along +z. The minima and saddles are r²SCAN+rVV10's. The slab is periodic in its plane, so two bonded atoms may be printed a cell apart.", "the path's start": "Si66 -2.38 11.95 12.52; O77 -5.19 10.21 13.18; O78 -2.70 10.85 13.61; Si85 -3.82 10.14 14.71; F120 -4.45 11.70 15.00; F133 -2.71 10.24 16.00; F134 -3.41 8.64 14.19; F136 -5.02 9.55 15.63; H137 -2.64 11.49 16.55; O138 -2.85 12.50 16.77; H139 -2.12 13.07 16.45; H140 -3.63 12.65 16.17", "the saddle": "Si66 -2.37 12.01 12.65; O77 -5.15 10.18 13.20; O78 -2.83 11.20 13.96; Si85 -3.90 10.03 14.81; F120 -4.77 11.35 15.33; F133 -2.85 10.02 16.15; F134 -3.18 8.79 14.03; F136 -4.98 9.04 15.52; H137 -2.66 11.31 16.53; O138 -2.62 12.36 16.39; H139 -2.63 12.34 15.39; H140 -3.51 12.69 16.60", "the path's end": "Si66 -2.35 12.07 12.47; O77 -5.21 10.29 13.00; O78 -2.73 10.94 13.55; Si85 -4.36 8.84 16.34; F120 -4.97 10.28 16.39; F133 -3.35 8.63 17.51; F134 -3.63 8.64 14.97; F136 -5.52 7.81 16.48; H137 -1.23 10.72 16.19; O138 -2.14 11.05 16.09; H139 -2.53 11.04 14.52; H140 -2.18 11.89 16.55"}, "notes_on_the_results": {"doubts": ["Its highest filled level lies at its back.", "The path's start lies 0.45 eV above the adsorbed complex. No path up to it was converged, so a higher saddle may lie there.", "At the path's start F136–H137 parted already. No saddle was located for that, and one may lie higher.", "By the path's start F120, F133 and F134 have already moved by over 1 Å, with O77–Si85 formed. No saddle was located for that, and one may lie higher."]}, "run_times": ["search for the lowest product with the learned potential PET-MAD and D3(BJ), 3 runs (135 to 140 atoms): 378 to 502 s each on 16 vCPUs (AMD EPYC).", "relaxations with the learned potential PET-MAD and D3(BJ) (135 atoms): 573 s on 8 vCPUs (AMD EPYC).", "search for the step's paths with the learned potential PET-MAD and D3(BJ) (140 atoms): 4,621 s on 16 vCPUs (Intel Xeon).", "starts for a second search with the learned potential PET-MAD and D3(BJ) (140 atoms): 786 s on 8 vCPUs (AMD EPYC).", "searches for saddles and their ends with a learned potential, and not DFT (140 atoms): 123 s on one shared H100.", "single points on a second search's paths with the learned potential PET-MAD and D3(BJ) (140 atoms): 338 s on 4 vCPUs (AMD EPYC).", "first guesses at the step's saddles with the learned potential PET-MAD and D3(BJ) (137 atoms): 604 s on 16 vCPUs (AMD EPYC).", "relaxations with a learned potential, and not DFT (132 atoms): 13 s on one shared H100.", "checks of the proposed structures with the learned potential PET-MAD and D3(BJ) (137 atoms): 48 s on 8 vCPUs (AMD EPYC).", "search for adsorbed complexes with the learned potential PET-MAD and D3(BJ), 2 runs (140 atoms): 498 to 697 s each on 16 vCPUs (AMD EPYC).", "single points of a molecule or a capped cluster in HSE06-D3(BJ), ωB97M-V, r²SCAN+rVV10, in a triple-zeta basis, in PySCF, 9 runs (2 to 20 atoms): 10 to 221 s each on 8 vCPUs (AMD EPYC, Intel Xeon).", "CCSD(T) of a molecule or a capped cluster in a triple-zeta basis, with MP2 in a quadruple-zeta one, in PySCF, 4 runs (15 to 20 atoms): 414 to 2,422 s each on 16 vCPUs (AMD EPYC, Intel Xeon).", "CCSD(T) of a molecule or a capped cluster in a triple-zeta basis, with MP2 in a quadruple-zeta one, in PySCF, 5 runs (2 to 12 atoms): 6 to 45 s each on 8 vCPUs (AMD EPYC, Intel Xeon)."]}